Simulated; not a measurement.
{"formula": "Na2BeGeTe4", "space_group": "I-4", "property": "electric field gradients and quadrupole couplings", "method": {"name": "r²SCAN+rVV10", "program": "dft", "known_error": "In our tests on 74 crystals, 83 quadrupole couplings of various elements lay typically 10% from the measured ones, and within 25% four times in five, though small ones can be far off."}, "notes": ["The gradients are for atoms at rest. Vzz is the tensor's principal value of largest size. A coupling is the size of eQVzz/h, for the isotope's tabulated quadrupole moment Q (Stone, IAEA, INDC(NDS)-0833, 2021). A site's number counts its element's sites in the structure's order.", "Spin–orbit coupling is left out, which can move the gradients at and beside Te. In our tests it moved some heavy elements' by next to nothing, and Bi's in Bi₂Se₃ by over half.", "The remaining notes are on the crystal's structure and ground state.", "Without spin–orbit coupling, a narrow gap in r²SCAN+rVV10 of a compound of Sb, Te, Hg or Tl can be too wide as well as too narrow."], "structure": {"cell": {"a": 7.127, "c": 9.572}, "sites": [["Na", "2a", 0, 0, 0], ["Na", "2c", 0, 0.5, 0.25], ["Be", "2b", 0, 0, 0.5], ["Ge", "2d", 0, 0.5, 0.75], ["Te", "8g", 0.1827, 0.2466, 0.6106]], "relaxed_in": "r²SCAN+rVV10", "starting_structure": "a calculated one from the Alexandria database"}, "values": {"sites": {"Na1": {"Vzz_1e21_V_per_m2": 1.11, "asymmetry": 0.0, "Vzz_axis": "along c", "isotope": "23Na", "quadrupole_coupling_size_MHz": 2.8, "highest_NQR_line_MHz": 1.4}, "Na2": {"Vzz_1e21_V_per_m2": 0.8, "asymmetry": 0.0, "Vzz_axis": "along c", "isotope": "23Na", "quadrupole_coupling_size_MHz": 2.0, "highest_NQR_line_MHz": 1.0}, "Be": {"Vzz_1e21_V_per_m2": 0.22, "asymmetry": 0.0, "isotope": "9Be", "quadrupole_coupling_size_MHz": 0.276, "highest_NQR_line_MHz": 0.138}, "Ge": {"Vzz_1e21_V_per_m2": 2.0, "asymmetry": 0.0, "isotope": "73Ge", "quadrupole_coupling_size_MHz": 9.5, "highest_NQR_line_MHz": 1.58}, "Te": {"Vzz_1e21_V_per_m2": 51.9, "asymmetry": 0.38}}}, "ground_state": {"method": "r²SCAN+rVV10", "program": "dft", "energy_above_hull_meV_per_atom": 45, "magnetic_order": "none"}, "run_times": {"this_property": ["r²SCAN+rVV10 single point with electric field gradients (8 atoms, 192 k-points): 24 s on 4 vCPUs (Intel Xeon)."]}}